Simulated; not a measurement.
{"formula": "Ba2InReO6", "space_group": "Fm-3m", "property": "magnetic moments under pressure", "method": {"name": "r²SCAN, from cells of slightly less and more volume with the shape and atoms relaxed, at 0 K", "program": "dft", "known_error": "In our tests of r²SCAN on three strongly magnetic metals, the net moment's fall with pressure was within 12% of the measured one in two of them, but three times too small in YFe₂, and in 29 crystals whose d ln m/d ln V was 1 or more, another meta-GGA found no magnetic order in half, and typically differed by a factor of two in the rest."}, "notes": ["The values leave out spin–orbit coupling.", "The remaining notes are on the crystal's structure and ground state.", "Without a U, r²SCAN can turn an insulating oxide or halide with moments into a metal.", "The magnetic orders were compared without spin–orbit coupling, which is strong on Re, and can change which is lowest.", "r²SCAN can give a metal moments that are too large, or that the real one lacks, and can choose the wrong order."], "caution": "The crystal's structure or ground state is in some doubt; see the notes after the results.", "structure": {"cell": {"a": 8.245}, "sites": [["Ba", "8c", 0.25, 0.25, 0.25], ["In", "4a", 0, 0, 0], ["Re", "4b", 0.5, 0.5, 0.5], ["O", "24e", 0.2609, 0, 0]], "relaxed_in": "r²SCAN", "starting_structure": "a calculated one from the Materials Cloud three-dimensional crystals database, as copied in the data set Massive Atomic Diversity"}, "values": {"log_moment_slope_with_log_volume": 0.07, "hydrostatic_bulk_modulus_GPa": 162}, "ground_state": {"method": "r²SCAN", "program": "dft", "energy_above_hull_meV_per_atom": 8, "magnetic_order": "ferromagnetic"}, "notes_on_the_results": {"notes": ["With 2% less and more volume (steps of 0.02 in ln V), and the shape and atoms relaxed, in the same magnetic order, the pressure changes by +3.40 and −3.09 GPa, which is a bulk modulus of 162 GPa.", "The integral of the spin density's size, which is 0.21 μB per atom, changes by −0.13% when squeezed and by +0.13% when stretched, so d ln m/d ln V is 0.07. The net moment doesn't change.", "The remaining notes are on the crystal's structure and ground state.", "The Re ions lie on a symmetry axis and, by a rough count from the net moment, may have their d level partly filled. Uniform strains that split it led to no clearly lower state, but no run started from a Jahn–Teller distortion that alternates from ion to ion. So r²SCAN could have missed a gap that needs such a distortion, or an order of the orbitals or charges."]}, "run_times": {"this_property": ["r²SCAN relaxation in a fixed cell, 3 runs (10 atoms, 9×9×9 k-mesh, spin-polarised): from 10 s (2 steps) to 22 s (3 steps) on 16 vCPUs (AMD EPYC), summing to 45 s."]}}